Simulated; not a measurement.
{"material": "amorphous SiO₂/largely crystalline HfO₂ with an oxide layer of 75% Ti and 25% Yb", "family": "dipole layers between amorphous silica and largely crystalline hafnia", "design": {"dopant": "Ti", "codopant": "Yb", "share": 25}, "added_cations_1e14_per_cm2": {"Ti": 5.44, "Yb": 1.81}, "method": "Learned potentials made this structure. NEP89 quenched the two films, and PET-MAD relaxed them, and then, with every mass set to 25 u, melted the middle of the stack at 5000 K, held it at 3200 K for 4.5 ps, cooled it to 1400 K in 9 ps and then to 100 K, and relaxed it. r²SCAN in VASP at 420 eV (PAW, Γ point, dipole correction) then relaxed it for up to 12 steps, towards 0.12 eV/Å. Atoms tagged 0 stayed where the potentials put them, and those tagged 2 moved as one body. A threshold shift is the vacuum step of a blank, which is the same stack with a layer of HfO₂, less this stack's. The learned potential is poor for open 4f shells, so it melted Lu in place of Yb, and only the DFT relaxation tells the two apart. There Yb is trivalent, with its 4f electrons held in the core, so their levels are left out of the gap. Our DFT code has no PAW file of Eu, Gd or Yb with 4f in the core, so VASP calculated these cells. The undoped ones are our DFT code's.", "check_against_measurements": "This method missed its check: for six elements, differences between mean shifts were 0.32 V off, where 0.25 was allowed and predicting no change gives 0.44. That supports a large change's direction, and not its size. The other quantities are unchecked. Measured with Ti alone, in other stacks: about +0.25 V for 1 nm of its oxide (Maeng et al., Applied Physics Letters 96, 082905, 2010). No measured shift was compared for Yb.", "limits": "There is no silicon channel, gate metal or fixed charge, and the layer was put at the interface by hand. The potentials have no explicit long-range electrostatics. PET-MAD's energies favour large dipoles more than r²SCAN's do, so it probably exaggerates differences between layers. The slab's free faces can set its gap. The melt's height is fixed by an assumed volume for each oxide, which the added thickness mostly repeats.", "note": "This is one small glass. Its step scatters from glass to glass by 0.6 to 1.2 V, depending on the layer, so only the mean of many is a prediction. A state's shares are of its weight inside VASP's PAW spheres, and another division would give other shares.", "zero_of_the_shifts": "The blank only adds HfO₂ to HfO₂, which should shift nothing, yet its vacuum step lies 0.26 ± 0.05 V from that of the stack with no layer, for an unknown cause. So the zero of these shifts is unsure by about that much, and those from the blank were mostly more negative than the measured ones. This layer's mean shift is negative from the blank and positive from the stack with no layer, so the calculation doesn't show which way it moves a threshold.", "threshold_shift_of_all_cells_V": {"mean": -0.087, "standard_error": 0.07, "cells": 126, "mean_from_the_stack_with_no_layer": 0.182}, "r2SCAN": {"vacuum_step_hafnia_less_silica_eV": -1.765, "slab_gap_eV": 3.503, "highest_filled_state_shares": {"Si": 0.01, "O": 0.91, "Hf": 0.01, "Yb": 0.06, "Ti": 0.02}, "lowest_empty_state_shares": {"Si": 0.0, "O": 0.09, "Hf": 0.01, "Yb": 0.0, "Ti": 0.89}, "threshold_shift_V": -0.21, "largest_force_left_eV_per_angstrom": 0.114, "dopants": {"Ti": {"effective_coordination_number": 4.15, "oxygen_bond_angstrom": 1.871, "share_of_its_oxygens_on_Si": 0.21, "share_of_its_oxygens_on_Hf": 0.42}, "Yb": {"effective_coordination_number": 4.57, "oxygen_bond_angstrom": 2.143, "share_of_its_oxygens_on_Si": 0.33, "share_of_its_oxygens_on_Hf": 0.33}}, "Si_O_Si_bridges": 45, "oxygens_on_one_Si": 6, "O_O_bonds": 0}, "structure_from_the_learned_potentials": {"cell_angstrom": [10.5, 10.5, 29.0], "elements": "Si Si O O O Si O Si Si O O Si O O Si O O O O O O Si O O Si Si Si Si O O O Si O O O O Si O Si O O O O O Si O O O Si O O Si O Si O O Si O O O Si O Si O O O O O Si O Si O O O O Hf O Hf O Hf O O Hf O Hf Hf O O Hf O O O Hf O Hf O Hf O O O Hf O Hf O Hf Hf O Hf O O O O O O O O O O O O Hf O O O O Hf Hf O O Hf O O O Hf Hf Hf O Hf O O Hf O O O Yb O O O O Ti Ti Ti Ti O O Ti Yb O O O O O Ti O O O O", "tags": "01101100010001111011011010111101100111011111110010010011101000001100010021211111222212222112121221111122111221211121212122121212122221222111221111111111111111111111111", "positions_angstrom": [[5.265, 9.789, 6.227], [7.487, 5.816, 9.239], [1.729, 4.986, 13.616], [4.364, 3.748, 6.632], [8.589, 5.429, 10.382], [1.974, 5.527, 12.113], [2.082, 4.79, 7.283], [4.171, 7.804, 8.241], [0.012, 1.104, 6.954], [2.907, 9.642, 11.914], [4.382, 6.175, 7.96], [0.307, 8.926, 5.963], [2.952, 1.602, 7.437], [6.09, 1.117, 14.049], [9.127, 8.461, 11.3], [10.294, 9.882, 13.872], [5.01, 8.2, 11.84], [5.263, 8.869, 7.605], [9.845, 3.287, 11.108], [9.944, 9.847, 11.294], [6.665, 4.502, 8.753], [3.496, 8.246, 11.336], [1.797, 2.936, 9.164], [0.81, 10.486, 6.066], [10.245, 0.334, 12.536], [8.231, 9.89, 6.2], [9.947, 8.299, 14.15], [6.34, 7.381, 11.461], [2.562, 7.102, 12.097], [1.195, 1.047, 12.266], [0.596, 0.721, 8.452], [5.585, 5.553, 13.775], [3.106, 4.525, 11.539], [3.448, 6.298, 5.592], [4.139, 8.991, 5.301], [2.037, 9.535, 16.025], [2.646, 0.726, 11.619], [7.504, 2.42, 10.372], [2.056, 1.378, 8.77], [4.011, 9.618, 14.318], [9.431, 7.992, 9.784], [1.878, 1.832, 17.032], [6.397, 6.829, 9.917], [4.95, 3.948, 13.437], [10.039, 4.683, 10.34], [3.664, 1.931, 12.091], [1.498, 8.148, 5.172], [10.365, 4.466, 8.759], [8.454, 2.675, 11.732], [6.758, 9.815, 5.541], [2.825, 8.132, 7.382], [6.26, 3.177, 9.631], [8.307, 6.558, 8.052], [2.994, 7.885, 5.775], [3.637, 8.064, 9.745], [2.763, 0.666, 9.998], [4.238, 3.468, 11.978], [8.932, 0.849, 6.591], [9.596, 7.67, 12.665], [9.318, 9.075, 5.274], [3.603, 5.219, 6.852], [0.397, 2.699, 6.844], [4.455, 2.186, 7.239], [5.073, 0.924, 6.402], [5.332, 3.625, 10.853], [0.707, 5.524, 11.102], [5.297, 2.321, 8.638], [10.45, 8.149, 7.381], [1.056, 3.74, 7.952], [7.525, 8.48, 11.496], [9.045, 8.014, 8.211], [8.076, 9.159, 7.633], [2.096, 5.697, 23.768], [3.995, 7.726, 18.397], [9.092, 5.697, 23.765], [9.128, 8.454, 18.426], [6.692, 8.524, 14.111], [3.828, 6.128, 19.695], [7.349, 4.742, 18.107], [7.531, 0.63, 19.712], [9.085, 2.888, 23.824], [2.091, 0.446, 23.774], [0.343, 1.738, 23.402], [0.347, 0.485, 21.819], [8.837, 3.319, 18.337], [9.098, 9.576, 22.305], [9.097, 0.448, 23.776], [0.342, 3.211, 22.016], [3.844, 6.987, 23.401], [5.65, 3.4, 16.162], [9.139, 7.106, 19.894], [5.594, 8.137, 23.828], [7.362, 5.978, 19.702], [5.589, 0.446, 23.761], [2.126, 8.43, 17.9], [7.352, 0.48, 21.818], [2.095, 4.324, 22.297], [4.352, 6.41, 14.27], [2.139, 4.603, 20.138], [1.841, 1.85, 19.666], [5.564, 3.662, 18.165], [5.561, 10.155, 19.953], [9.089, 4.322, 22.299], [7.33, 5.733, 21.819], [0.32, 5.793, 19.682], [3.616, 0.69, 19.693], [3.433, 10.172, 17.988], [5.587, 4.326, 22.301], [2.096, 2.889, 23.825], [7.407, 7.355, 17.905], [2.094, 8.139, 23.827], [0.716, 7.426, 14.66], [2.12, 9.804, 20.209], [4.11, 2.356, 18.715], [7.348, 8.457, 22.016], [5.588, 4.675, 20.101], [5.589, 5.695, 23.779], [9.131, 9.739, 20.197], [3.832, 0.478, 21.813], [8.99, 4.586, 20.202], [5.595, 9.568, 22.298], [5.586, 2.887, 23.825], [1.924, 7.061, 19.569], [3.845, 8.453, 22.008], [0.049, 6.977, 17.754], [3.839, 1.737, 23.395], [2.22, 3.441, 18.267], [3.841, 3.201, 22.0], [5.773, 7.237, 19.945], [7.343, 6.986, 23.403], [0.347, 8.457, 22.006], [0.348, 5.734, 21.814], [7.336, 3.207, 22.006], [0.418, 0.438, 19.723], [0.347, 6.99, 23.397], [2.096, 9.575, 22.299], [3.848, 5.73, 21.817], [5.784, 8.625, 18.404], [8.991, 1.333, 12.509], [3.106, 2.146, 14.792], [7.34, 1.74, 23.397], [9.099, 8.137, 23.828], [0.11, 2.862, 14.476], [3.824, 4.84, 18.133], [8.642, 3.743, 14.816], [9.648, 5.401, 15.588], [8.625, 2.675, 16.583], [0.325, 9.603, 18.206], [7.814, 3.567, 12.876], [7.114, 7.525, 15.48], [5.611, 9.961, 14.822], [1.67, 3.457, 14.771], [2.917, 0.581, 16.244], [0.253, 4.195, 18.389], [6.808, 5.71, 14.889], [0.634, 6.095, 16.162], [2.864, 7.841, 14.631], [5.808, 8.652, 16.358], [4.835, 0.8, 16.143], [6.904, 2.308, 18.932], [1.708, 4.454, 16.328], [2.367, 7.024, 16.522], [5.014, 2.269, 14.933], [7.564, 9.861, 18.2], [6.289, 6.06, 12.391], [8.885, 8.147, 15.409], [9.338, 1.68, 19.443]]}, "structure_after_r2SCAN": {"cell_angstrom": [10.5, 10.5, 29.0], "elements": "Si Si O O O Si O Si Si O O Si O O Si O O O O O O Si O O Si Si Si Si O O O Si O O O O Si O Si O O O O O Si O O O Si O O Si O Si O O Si O O O Si O Si O O O O O Si O Si O O O O Hf O Hf O Hf O O Hf O Hf Hf O O Hf O O O Hf O Hf O Hf O O O Hf O Hf O Hf Hf O Hf O O O O O O O O O O O O Hf O O O O Hf Hf O O Hf O O O Hf Hf Hf O Hf O O Hf O O O Yb O O O O Ti Ti Ti Ti O O Ti Yb O O O O O Ti O O O O", "tags": "01101100010001111011011010111101100111011111110010010011101000001100010021211111222212222112121221111122111221211121212122121212122221222111221111111111111111111111111", "positions_angstrom": [[5.265, 9.789, 6.227], [7.476, 5.826, 9.234], [1.722, 5.084, 13.614], [4.364, 3.748, 6.632], [8.58, 5.454, 10.38], [1.964, 5.587, 12.095], [2.082, 4.79, 7.283], [4.171, 7.804, 8.241], [0.012, 1.104, 6.954], [2.882, 9.68, 11.91], [4.382, 6.175, 7.96], [0.307, 8.926, 5.963], [2.952, 1.602, 7.437], [6.134, 1.222, 14.017], [9.118, 8.528, 11.286], [10.272, 9.979, 13.87], [5.006, 8.27, 11.798], [5.263, 8.869, 7.605], [9.842, 3.315, 11.094], [9.943, 9.909, 11.281], [6.665, 4.502, 8.753], [3.485, 8.297, 11.315], [1.797, 2.937, 9.164], [0.81, 10.486, 6.066], [10.238, 0.407, 12.519], [8.231, 9.89, 6.2], [9.937, 8.398, 14.149], [6.335, 7.448, 11.421], [2.559, 7.153, 12.089], [1.196, 1.107, 12.256], [0.596, 0.721, 8.452], [5.592, 5.631, 13.746], [3.094, 4.574, 11.535], [3.448, 6.298, 5.592], [4.139, 8.991, 5.301], [2.063, 9.637, 15.956], [2.649, 0.772, 11.619], [7.492, 2.427, 10.37], [2.056, 1.378, 8.77], [4.053, 9.716, 14.23], [9.435, 8.02, 9.785], [1.872, 1.963, 16.98], [6.39, 6.863, 9.889], [4.949, 4.033, 13.415], [10.033, 4.714, 10.331], [3.669, 1.982, 12.088], [1.498, 8.148, 5.172], [10.365, 4.466, 8.759], [8.442, 2.718, 11.714], [6.758, 9.815, 5.541], [2.825, 8.132, 7.382], [6.252, 3.184, 9.626], [8.307, 6.558, 8.052], [2.994, 7.885, 5.775], [3.612, 8.081, 9.732], [2.78, 0.693, 10.002], [4.237, 3.523, 11.965], [8.932, 0.849, 6.591], [9.549, 7.761, 12.681], [9.318, 9.075, 5.274], [3.603, 5.219, 6.852], [0.397, 2.699, 6.844], [4.455, 2.186, 7.239], [5.073, 0.924, 6.402], [5.324, 3.666, 10.836], [0.691, 5.572, 11.096], [5.297, 2.321, 8.638], [10.45, 8.149, 7.381], [1.056, 3.74, 7.952], [7.511, 8.554, 11.448], [9.045, 8.014, 8.211], [8.076, 9.159, 7.633], [2.11, 5.858, 23.674], [4.005, 7.874, 18.342], [9.105, 5.858, 23.67], [9.142, 8.585, 18.343], [6.72, 8.608, 14.073], [3.838, 6.265, 19.611], [7.352, 4.874, 18.047], [7.545, 0.76, 19.62], [9.099, 3.048, 23.73], [2.104, 0.607, 23.68], [0.356, 1.899, 23.308], [0.36, 0.646, 21.724], [8.846, 3.456, 18.285], [9.112, 9.737, 22.21], [9.11, 0.609, 23.681], [0.356, 3.372, 21.921], [3.858, 7.148, 23.306], [5.668, 3.514, 16.129], [9.153, 7.245, 19.813], [5.607, 8.298, 23.733], [7.378, 6.12, 19.62], [5.603, 0.607, 23.666], [2.142, 8.558, 17.834], [7.365, 0.64, 21.723], [2.108, 4.485, 22.202], [4.374, 6.507, 14.248], [2.155, 4.746, 20.062], [1.849, 1.976, 19.579], [5.577, 3.793, 18.124], [5.571, 10.287, 19.877], [9.103, 4.483, 22.204], [7.343, 5.894, 21.724], [0.33, 5.939, 19.6], [3.618, 0.828, 19.615], [3.417, 10.306, 17.933], [5.6, 4.487, 22.206], [2.11, 3.05, 23.73], [7.417, 7.479, 17.863], [2.108, 8.3, 23.732], [0.731, 7.548, 14.622], [2.127, 9.955, 20.137], [4.122, 2.483, 18.638], [7.362, 8.618, 21.921], [5.604, 4.808, 20.031], [5.603, 5.856, 23.684], [9.145, 9.88, 20.112], [3.845, 0.638, 21.718], [8.998, 4.736, 20.123], [5.608, 9.729, 22.203], [5.6, 3.048, 23.73], [1.941, 7.188, 19.488], [3.858, 8.614, 21.913], [0.065, 7.099, 17.704], [3.852, 1.898, 23.3], [2.234, 3.574, 18.216], [3.854, 3.362, 21.905], [5.782, 7.362, 19.872], [7.357, 7.147, 23.308], [0.36, 8.618, 21.911], [0.362, 5.895, 21.719], [7.35, 3.368, 21.911], [0.426, 0.57, 19.64], [0.36, 7.151, 23.302], [2.109, 9.736, 22.204], [3.862, 5.891, 21.722], [5.796, 8.748, 18.358], [8.974, 1.388, 12.504], [3.117, 2.242, 14.744], [7.353, 1.901, 23.302], [9.112, 8.298, 23.733], [0.088, 2.964, 14.419], [3.841, 4.968, 18.074], [8.632, 3.881, 14.766], [9.672, 5.527, 15.521], [8.659, 2.824, 16.537], [0.346, 9.71, 18.154], [7.803, 3.644, 12.834], [7.122, 7.613, 15.47], [5.646, 10.062, 14.775], [1.666, 3.539, 14.746], [2.918, 0.707, 16.194], [0.266, 4.329, 18.348], [6.819, 5.788, 14.858], [0.668, 6.204, 16.126], [2.884, 7.943, 14.569], [5.814, 8.764, 16.316], [4.845, 0.9, 16.111], [6.918, 2.442, 18.867], [1.733, 4.552, 16.301], [2.391, 7.14, 16.47], [5.034, 2.367, 14.907], [7.572, 9.979, 18.13], [6.289, 6.136, 12.363], [8.899, 8.261, 15.436], [9.345, 1.794, 19.335]]}, "run_times": ["melt and quench of 2 cells with the learned potential PET-MAD, 64 runs (167 atoms): 2,597 to 5,814 s each on 4 vCPUs (AMD EPYC, Intel Xeon).", "r²SCAN relaxation in VASP, 128 runs (167 atoms): 1,083 to 16,173 s each on 16 vCPUs (AMD EPYC, Intel Xeon).", "HSE06 single point in VASP, 4 runs (167 atoms): 1,856 to 2,210 s each on 16 vCPUs (AMD EPYC, Intel Xeon)."]}